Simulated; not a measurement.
{"formula": "KZn(BH4)Cl2", "space_group": "P2_1/m", "property": "band gap", "method": {"name": "HSE06, without phonons or spin–orbit coupling, but for the values that name the coupling", "program": "dft"}, "notes": ["Coordinates of k are in the reciprocal axes of the conventional cell."], "structure": {"cell": {"a": 6.414, "b": 6.007, "c": 8.331, "beta": 103.99}, "sites": [["K", "2e", 0.0031, 0.25, 0.2756], ["Zn", "2e", 0.4917, 0.25, 0.6681], ["B", "2e", 0.7196, 0.25, 0.9087], ["H", "2e", 0.6386, 0.25, 0.0247], ["H", "2e", 0.9125, 0.25, 0.9356], ["H", "4f", 0.3414, 0.5761, 0.1722], ["Cl", "2e", 0.1441, 0.25, 0.6645], ["Cl", "2e", 0.5571, 0.25, 0.4162]], "relaxed_in": "r²SCAN", "starting_structure": "a calculated one from the Materials Project"}, "values": {"band_gap_eV": 6.48, "gap_type": "indirect, but nearly direct", "valence_top_at": "zone-boundary point k = (0.5, 0, 0)", "conduction_bottom_at": "Γ", "least_direct_gap_eV": 6.5, "least_direct_gap_at": "Γ", "band_gap_with_spin_orbit_eV": 6.48}, "ground_state": {"method": "r²SCAN", "program": "dft", "energy_above_hull_meV_per_atom": 25, "band_gap_eV": 5.69, "magnetic_order": "none"}, "notes_on_the_results": {"notes": ["Spin–orbit coupling doesn't change the gap in r²SCAN on this structure, and so is taken not to change HSE06's."], "on_the_method": {"known_error": "In our tests on 19 halides to which it gave over 6 eV, HSE06 was 2 eV narrower than the measured gap on average."}}, "run_times": {"this_property": ["HSE06 single point with band energies (18 atoms, 18 k-points, bands at 6 k-points): 16 s on 16 vCPUs (AMD EPYC).", "r²SCAN+SOC single point with band energies (18 atoms, 36 k-points, with a search for the band edges over many further k-points): 12 s on 16 vCPUs (AMD EPYC).", "Together these used 7.5 vCPU-minutes.", "Of these, the runs added for a study of the band edges with spin–orbit coupling (methods run: r²SCAN+SOC) used 3.2 vCPU-minutes.", "A calculation may also rest on runs that weren't added for it."]}}